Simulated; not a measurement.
{"formula": "Na2ZrI6", "space_group": "R-3", "property": "refractive index and optical absorption", "method": {"name": "r²SCAN with spin–orbit coupling, by independent particles, with the shift that would give HSE06's gap without the coupling, and without excitons, local fields or phonons", "program": "dft", "known_error": "In our tests it missed 15 measured gaps of compounds of Tl, Pb or Bi by 0.4 eV on average, mostly too low, and eight refractive indices were 4% too high."}, "notes": ["Each transition is smeared by 0.1 eV, which limits how well an onset is placed.", "Local fields would lower the index and the absorption most for light polarised perpendicular to its layers. In our tests on four layered semiconductors, that index less the one within the layers was 0.2 to 0.6 too high, so a large birefringence may be half the real one, and a small one many times too small or of the wrong sign.", "The onsets share the error of HSE06's gap. In our tests on 150 semiconductors to which it gave 1 to 4 eV, HSE06 missed the measured gap by 0.3 eV on average, and was up to about 1 eV too narrow in ionic ones.", "The remaining notes are on the crystal's structure and ground state.", "The gap of a halide in r²SCAN+rVV10 is typically 25 to 35% too narrow, by our tests.", "With spin–orbit coupling a gap in r²SCAN+rVV10 is usually too narrow, so it needn't be nearer the real one than the gap without."], "caution": "The crystal's structure or ground state is in some doubt; see the notes after the results.", "structure": {"cell": {"a": 7.599, "c": 20.29}, "sites": [["Na", "6c", 0, 0, 0.3282], ["Zr", "3a", 0, 0, 0], ["I", "18f", 0.011, 0.3107, 0.0842]], "relaxed_in": "r²SCAN+rVV10", "starting_structure": "a calculated one, made by putting other elements into a structure from the Materials Project or the Crystallography Open Database and relaxing it with the learned potential PET-OMat"}, "values": {"refractive_index_at_long_wavelengths": 2.17, "electronic_permittivity": 4.71, "refractive_index_at_589_nm": 2.41, "refractive_index_at_589_nm_by_polarisation": {"across c": 2.39, "along c": 2.45}, "birefringence_at_long_wavelengths": 0.026, "birefringence_at_589_nm": 0.064, "abbe_number": null, "onset_of_direct_absorption_at_1_per_μm_eV": 2.46, "onset_above_band_gap_eV": 0.12, "onset_of_direct_absorption_at_10_per_μm_eV": 2.71, "direct_absorption_at_589_nm_per_μm": 0, "efficiency_of_an_ideal_solar_cell_0.5_μm_thick_by_direct_absorption_percent": 13.0}, "ground_state": {"method": "r²SCAN+rVV10", "program": "dft", "energy_above_hull_meV_per_atom": 0, "magnetic_order": "none"}, "notes_on_the_results": {"notes": ["Every transition is moved up by 0.57 eV, which without the coupling would make the least direct gap 2.67 eV, as in HSE06. The coupling narrows r²SCAN's least direct gap by 0.29 eV, to 1.80 eV, which the shift makes 2.37 eV. It narrows r²SCAN's band gap by 0.29 eV, and the same change turns the 2.64 eV in HSE06 into 2.35 eV.", "Some polarisation reaches 1 per μm at 2.39 eV, and at 2.51 eV all of them do, a spread of 0.11 eV. By axis, it is first reached at 2.51 eV across c and 2.39 eV along c.", "Up to 9 eV, the mean ε₂, smoothed by 0.1 eV, has peaks of 4.5 at 3.1 eV and 3.1 at 4.9 eV.", "The mean index rises by 0.4196 from 656 to 486 nm, for an Abbe number of 3.4, which doesn't count, since the crystal absorbs at or near those wavelengths.", "Sunlight (AM1.5G) offers 8.3 mA/cm² above the band gap of 2.35 eV, of which a film 500 nm thick on a mirror, with no reflection at its front, absorbs 6.9. With only the radiative loss of a perfect absorber with that gap, a film's efficiency would be 13.0%.", "Without the coupling, by the same functional and shift, absorption would reach 1 per μm at 2.72 eV, which is 0.08 eV above its band gap of 2.64 eV; the spread between polarisations would be 0.13 eV; the index at 589 nm would be 2.36; a film's efficiency would be 8.4%.", "The remaining notes are on the crystal's structure and ground state.", "Learned potentials relaxed some other structures of this formula and put them higher, and DFT didn't calculate them, so one may still be lower."]}, "run_times": {"this_property": ["r²SCAN single point, 2 runs (9 atoms): 5 s (3×3×3 k-mesh) and 15 s (5×5×5 k-mesh) on 4 vCPUs.", "r²SCAN single point with band energies, 3 runs (9 atoms, 3×3×3 k-mesh): from 9 s (bands at 15 k-points) to 28 s (bands at 51 k-points) on 4 vCPUs (Intel Xeon), summing to 49 s.", "HSE06 single point with band energies (9 atoms, 3×3×3 k-mesh, bands at 3 k-points): 17 s on 16 vCPUs (AMD EPYC).", "r²SCAN+SOC single point with band energies (9 atoms, 3×3×3 k-mesh, with a search for the band edges over many further k-points): 6 s on 16 vCPUs (AMD EPYC).", "r²SCAN+SOC single point with independent-particle optics (9 atoms, 4×4×4 k-mesh, 12×12×12 k-mesh for the optics, 258 bands): 5.5 min on 16 vCPUs (AMD EPYC).", "r²SCAN single point with independent-particle optics (9 atoms, 4×4×4 k-mesh, 12×12×12 k-mesh for the optics, 129 bands): 49 s on 16 vCPUs (AMD EPYC).", "r²SCAN single point with independent-particle optics (9 atoms, 4×4×4 k-mesh, 129 bands, k·p interpolation between the k-points): 39 s on 4 vCPUs (AMD EPYC).", "Together these used 1.9 vCPU-hours."]}}